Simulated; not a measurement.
{"formula": "Ir2InGa2", "space_group": "P4/mbm", "property": "Mössbauer parameters", "of": {"nucleus": "193Ir"}, "method": {"name": "r²SCAN", "program": "dft", "known_error": "These runs use's own PAW data, which differ from the ground state's."}, "notes": ["Spin–orbit coupling is left out, which can move the gradients at and beside Ir and In. In our tests it moved some heavy elements' by next to nothing, and Bi's in Bi₂Se₃ by over half.", "Where the asymmetry is near 1, the signs and Vzz's axis say little."], "structure": {"cell": {"a": 7.343, "c": 2.954}, "sites": [["Ir", "4g", 0.1522, 0.6522, 0], ["In", "2a", 0, 0, 0], ["Ga", "4h", 0.3567, 0.8567, 0.5]], "relaxed_in": "r²SCAN", "starting_structure": "a calculated one from the Alexandria database"}, "values": {"sites": {"Ir": {"isomer_shift_mm_per_s": -0.52, "quadrupole_splitting_mm_per_s": -2.03, "Vzz_1e21_V_per_m2": -11.8, "asymmetry": 0.84, "Vzz_axis": "along c"}}}, "ground_state": {"method": "r²SCAN", "program": "dft", "energy_above_hull_meV_per_atom": 99, "magnetic_order": "none"}, "notes_on_the_results": {"notes": ["The parameters are for atoms at rest. Velocities are for the γ ray of 73 keV. The splitting has the sign of eQVzz, for the ground level's tabulated quadrupole moment Q of +751 mb (Stone, IAEA, INDC(NDS)-0833, 2021).", "By Löwdin's projections in the DFT code, Ir's d orbitals hold 8.18 electrons, and dxy + dx²−y² − (dxz + dyz)/2 − dz² is +0.11, with z along the axis of Vzz. These counts move charge from anions to cations, so they compare only between sites with like neighbours, and to about 0.03 electron. A positive imbalance makes Vzz more positive, but uneven p orbitals, which aren't counted, often outweigh it.", "The isomer shift is against Ir metal, from the density at the nucleus by a straight line that is fitted to the measured shifts of 7 sites. So few sites make the known error itself unsure, and five of them are complex ions, which we calculated in salts of our own choice."]}, "run_times": {"this_property": ["r²SCAN single point with electric field gradients (10 atoms, 2,432 k-points): 94 s on 4 vCPUs (Intel Xeon).", "r²SCAN single point with electric field gradients on a coarser k-mesh as a check (10 atoms, 1,080 k-points): 35 s on 4 vCPUs (Intel Xeon).", "r²SCAN single point (10 atoms, 550 k-points): 25 s on 4 vCPUs (AMD EPYC).", "Together these used 10 vCPU-minutes."]}}